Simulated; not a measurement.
{"formula": "CaPt4Zn4", "space_group": "P4_2/nmc", "property": "electric field gradients and quadrupole couplings", "method": {"name": "r²SCAN", "program": "dft", "known_error": "These runs use's own PAW data, which differ from the ground state's."}, "notes": ["The gradients are for atoms at rest. Vzz is the tensor's principal value of largest size. A coupling is the size of eQVzz/h, for the isotope's tabulated quadrupole moment Q (Stone, IAEA, INDC(NDS)-0833, 2021).", "Spin–orbit coupling is left out, which can move the gradients at and beside Pt. In our tests it moved some heavy elements' by next to nothing, and Bi's in Bi₂Se₃ by over half.", "We haven't compared a gradient at Pt with measurement, so the known error doesn't cover it."], "caution": "Some of these results are doubtful; see the notes after them.", "values": {"sites": {"Ca": {"Vzz_1e21_V_per_m2": 2.54, "asymmetry": 0.0, "isotope": "43Ca", "quadrupole_coupling_size_MHz": 2.5, "highest_NQR_line_MHz": 0.536}, "Pt": {"Vzz_1e21_V_per_m2": -16.4, "asymmetry": 0.07, "Vzz_axis": "at 65° to its shortest bond (to Zn)"}, "Zn": {"Vzz_1e21_V_per_m2": -8.48, "asymmetry": 0.69, "isotope": "67Zn", "quadrupole_coupling_size_MHz": 25.0, "highest_NQR_line_MHz": 6.96}}}, "structure": {"origin_choice": 2, "cell": {"a": 5.875, "c": 8.929}, "sites": [["Ca", "2a", 0.75, 0.25, 0.75], ["Pt", "8g", 0.25, 0.0228, 0.6564], ["Zn", "8g", 0.25, 0.0373, 0.9525]], "relaxed_in": "r²SCAN", "starting_structure": "a calculated one from the Alexandria database"}, "ground_state": {"method": "r²SCAN", "program": "dft", "energy_above_hull_meV_per_atom": 100, "magnetic_order": "none"}, "notes_on_the_results": {"notes": ["Among the atoms of Pt, Vzz lies along 4 different directions.", "By Löwdin's projections in the DFT code, Pt's d orbitals hold 9.28 electrons, and dxy + dx²−y² − (dxz + dyz)/2 − dz² is +0.12, with z along the axis of Vzz. These counts move charge from anions to cations, so they compare only between sites with like neighbours, and to about 0.03 electron. A positive imbalance makes Vzz more positive, but uneven p orbitals, which aren't counted, often outweigh it.", "The gradient at Pt is what is left of large parts that cancel.", "At Ca and Zn, a coarser mesh of k-points may change the gradient by up to a quarter, or by 0.04 × 10²¹ V/m² where it is small."]}, "run_times": {"this_property": ["r²SCAN single point with electric field gradients (18 atoms, 640 k-points): 80 s on 4 vCPUs (Intel Xeon).", "r²SCAN single point with electric field gradients on a coarser k-mesh as a check (18 atoms, 294 k-points): 57 s on 4 vCPUs (Intel Xeon).", "r²SCAN single point (18 atoms, 294 k-points): 68 s on 4 vCPUs (Intel Xeon).", "Together these used 14 vCPU-minutes."]}}